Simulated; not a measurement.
{"step": "HCHO* → CH2* + O*", "covered_by": "F*, 12 in the cell, or 10.7 a nm²", "face": "Mo(110)", "about": "Part of a network of reactions for the thermal atomic layer deposition of Mo on itself. The slab was cut from the crystal at rev-vdW-DF2's lattice (a = 3.149 Å), and is 6.7 Å thick, with its lowest 50% of atoms held. In rev-vdW-DF2's tests of this slab with Cl, CO and an adatom, a finer k-mesh than the energies' moved an energy of adsorption by up to 0.03 eV (1.5%), a wider cell (where the site was the same) by 0.02 eV (0.8%), and more held layers by 0.02 eV (0.9%), where the percentages are of those energies' mean size. ", "method": "Plane-wave PAW DFT in our DFT code. rev-vdW-DF2 made the structures and vibrations, from starts that learned potentials proposed, and r²SCAN+rVV10, optB88-vdW and RPBE are single points on those structures. optB88-vdW is close kin to rev-vdW-DF2, so their agreement shows little. RPBE has no dispersion, so it binds large fragments too weakly, to the slab and to each other. A star marks what is adsorbed. Energies are electronic, with no zero-point energy unless they say so. PET-MAD ran with D3 dispersion. The slab is Mo64, with its lowest 32 atoms held, in a cell of 1.12 nm² by 22.5 Å, with a dipole correction. Its k-mesh is 2×2 shifted for structures and 3×3 for energies, which are extrapolated from a Gaussian smearing of 0.2 eV. Each energy had a search for lower electronic states. rev-vdW-DF2's also tested for a magnet, and the other methods have spin only where it found one. In a bond or a structure the slab's atoms are marked (s) and the layer's (l), and z is from the slab's highest atom under the layer alone. Atoms count as bonded within 1.22 times the sum of their covalent radii plus 0.1 Å, and hollows of different stacking aren't told apart. Wavenumbers are with the slab held still, so by the reduced mass the stretch of a bond to one of its atoms is too low, by up to about half where that atom is much the lighter. The layer is held still too, so the stretch of a heavy atom's bond to one of its light atoms can be several times too low. The layer's copies are spectators, and whatever the equation names is added to them. Every structure has that same count, which stay whole on the slab but are arranged anew, and its energy is taken against the layer alone, as its own search arranged it, which needn't be the lowest way. What is added can squeeze the spectators into the rest of a small cell, which can cost more than on a wide face at this coverage. Only a metal atom that is added, bare or in a complex, may bond to spectators, and not if one of its ligands is their like. Any other bond to one counts as another species, and so as another step. Whether such a layer would form, or last at a process's temperature, isn't tested here. Each reactant and product is at its lowest found, in a cell of its own with the whole layer.", "the_layer_alone_in_rev-vdW-DF2": {"copies_by_their_bonds": {"F to 3 Mo": 8, "F to 2 Mo": 4}}, "search": "The learned potential PET-MAD began 18 scans and 40 guesses with the bonds half made, tried tops in 112 further arrangements of the spectators, and refined the lowest. DFT tried 3 of its lowest paths, and a lower one may exist. Moves between sites, of the spectators too, are taken to be faster than the step.", "known_errors": ["Against 15 barriers of small molecules on Ru, Rh, Ir and NiAl, derived from measurements (three are those of functionals that match molecular beams, one of them RPBE), the mean absolute error was 0.41 eV (46% of the mean size) in rev-vdW-DF2, 0.50 (55%) in r²SCAN+rVV10, 0.35 (39%) in optB88-vdW and 0.16 (18%) in RPBE. On average rev-vdW-DF2 put the 7 from the gas 0.56 eV (77%) too low, the 5 splittings on the surface 0.29 eV (31%) too low and the 3 recombinations 0.28 eV (22%) too high. In rev-vdW-DF2, 29 differences between them of over 0.2 eV (0.87 on average) were 58% off, and 86% had the right sign. So rev-vdW-DF2 missed our pass mark (0.2 eV and 25%, with differences under 50% off and 85% right in sign). RPBE met it. Trends between faces are barely tested. No measured case had a halogen, a precursor or a large ligand, or was on Mo or a silicide.", "That check is of clean faces. Among spectators only two values were checked, water's binding among O on Ru and CO's barrier to burning among O on Rh (with 0.44 of a layer, against the measured 0.5), and the mean absolute error was 0.18 eV (20% of the mean size) in rev-vdW-DF2, 0.33 (37%) in r²SCAN+rVV10, 0.18 (21%) in optB88-vdW and 0.27 (30%) in RPBE. These are too few for a pass.", "A lower arrangement may exist. A fragment that is no step's reactant has seldom had such a start.", "Of 161 random states and tops on covered faces, a search twice as long from another seed found one lower by over 0.1 eV for 29 (18%), by 1.12 eV at most, and only a higher one for 25. It found one for 1 of the 2 that had none.", "In 14 random cases with no spin in the narrower cells, VASP's r²SCAN+rVV10 gave the saddles' heights over their two ends within 0.008 eV of this program's on average (1.0% of their mean size), and 0.04 eV at worst."], "outcome": "The top is a saddle that was converged on DFT's forces, with a negative curvature along its mode. DFT relaxations from its two sides gave the structures before and after it. Those could stop at 0.05 eV/Å, so either may be a shelf and no true minimum.", "top_above_the_reactants_eV": {"covered": {"rev-vdW-DF2": 0.47, "r²SCAN+rVV10": 0.54, "optB88-vdW": 0.42, "RPBE": 0.53, "range": "0.12 eV, 24% of their mean size (0.12 eV without RPBE)"}, "clean": {"rev-vdW-DF2": 0.41, "r²SCAN+rVV10": 0.47, "optB88-vdW": 0.39, "RPBE": 0.42}}, "top_above_the_free_molecule_eV": {"covered": {"rev-vdW-DF2": -1.6, "r²SCAN+rVV10": -1.76, "optB88-vdW": -1.56, "RPBE": -0.75, "range": "1.01 eV, 71% of their mean size (0.20 eV without RPBE)", "signs": "agree"}, "clean": {"rev-vdW-DF2": -1.98, "r²SCAN+rVV10": -2.21, "optB88-vdW": -1.94, "RPBE": -1.14}}, "top_above_the_products_eV": {"covered": {"rev-vdW-DF2": 1.91, "r²SCAN+rVV10": 2.24, "optB88-vdW": 1.81, "RPBE": 1.81, "range": "0.43 eV, 22% of their mean size (0.43 eV without RPBE)"}, "clean": {"rev-vdW-DF2": 1.94, "r²SCAN+rVV10": 2.12, "optB88-vdW": 1.93, "RPBE": 1.92}}, "reaction_energy_eV": {"covered": {"rev-vdW-DF2": -1.45, "r²SCAN+rVV10": -1.71, "optB88-vdW": -1.4, "RPBE": -1.29, "range": "0.42 eV, 29% of their mean size (0.31 eV without RPBE)", "signs": "agree"}, "clean": {"rev-vdW-DF2": -1.52, "r²SCAN+rVV10": -1.65, "optB88-vdW": -1.54, "RPBE": -1.5}}, "rise_of_the_top_from_the_clean_face_eV": {"r²SCAN+rVV10": 0.45, "RPBE": 0.4, "signs": "agree"}, "rates": {"about": "By transition-state theory, at kT/h over the highest in free energy of the top and the two sides, with no tunnelling, diffusion or count of equivalent paths. Where two fragments meet, a constant is per site, and is to be multiplied by both coverages. The adsorbate's atoms vibrate harmonically on a rigid slab, with imaginary modes and those under 50 cm⁻¹ raised to that, which understates the entropy of what is loosely bound. They leave out the layer's own vibrations and the entropy of its arrangements.", "°C": [200, 300, 400], "forward": {"rev-vdW-DF2_zero_point_change_to_the_top_eV": -0.06, "rev-vdW-DF2_prefactor_over_the_top_at_300_°C_per_s": "1.1e+13", "log10_rate_constant_per_s": {"rev-vdW-DF2": [8.6, 9.4, 10.0], "r²SCAN+rVV10": [7.8, 8.8, 9.5], "optB88-vdW": [9.1, 9.9, 10.4], "RPBE": [8.0, 8.9, 9.6], "range": [1.3, 1.1, 0.9], "range_without_RPBE": [1.3, 1.1, 0.9]}}, "backward": {"rev-vdW-DF2_zero_point_change_to_the_top_eV": 0.02, "rev-vdW-DF2_prefactor_over_the_top_at_300_°C_per_s": "8.4e+12", "log10_rate_constant_per_s": {"rev-vdW-DF2": [-7.7, -4.0, -1.5], "r²SCAN+rVV10": [-11.2, -6.9, -4.0], "optB88-vdW": [-6.6, -3.2, -0.8], "RPBE": [-6.6, -3.1, -0.7], "range": [4.6, 3.8, 3.3], "range_without_RPBE": [4.6, 3.7, 3.2]}}, "from_the_gas": {"about": "Of an ideal gas that is trapped at every collision, and then either leaves or takes this step, on 15 sites a nm². It assumes a free way to where the path begins, which may be a ready hole in the layer, so the real chance may be orders of magnitude lower.", "collisions_per_site_and_s_at_10_Pa": [15000.0, 13000.0, 12000.0], "log10_chance_per_collision_if_the_way_in_is_free": {"rev-vdW-DF2": [0.0, 0.0, 0.0], "r²SCAN+rVV10": [0.0, 0.0, 0.0], "optB88-vdW": [0.0, 0.0, 0.0], "RPBE": [0.0, 0.0, 0.0], "range": [0.0, 0.0, 0.0], "range_without_RPBE": [0.0, 0.0, 0.0]}}}, "in_rev-vdW-DF2": {"apart": {"HCHO*": "C to 3 Mo; H to 1 Mo; O to 2 Mo", "CH2*": "C to 3 Mo; H to 1 Mo", "O*": "O to 3 Mo"}, "along_the_path": {"before": {"eV_against_the_top_on_the_structures_mesh": -0.35, "parting_C1–O4_Å": 1.47, "bonded": "C to 2 Mo; O to 3 Mo"}, "top": {"eV_against_the_top_on_the_structures_mesh": 0.0, "parting_C1–O4_Å": 1.87, "bonded": "C to 2 Mo; O to 3 Mo"}, "after": {"eV_against_the_top_on_the_structures_mesh": -1.62, "parting_C1–O4_Å": 2.88, "bonded": "C to 3 Mo; H to 1 Mo; O to 3 Mo"}}, "at_the_top": {"bonds_to_the_slab_Å": {"C1–Mo(s)": [2.2, 2.25], "O4–Mo(s)": [2.06, 2.08, 2.16]}, "own_bonds_Å": {"C1–H2": 1.11, "C1–H3": 1.1}, "bader_charge_e": -1.05, "bader_charges_e": {"C1": -0.36, "H2": 0.11, "H3": 0.15, "O4": -0.95}, "work_function_eV": {"the_layer_alone": 5.59, "with_it": 5.67}, "wavenumbers_cm-1": "513i 231 264 370 419 429 454 760 958 1306 2927 3028", "to_the_nearest_spectators_Å": ["H3–F(l) 2.29", "H2–F(l) 2.46", "O4–F(l) 2.91"], "structure_Å": "C1 0.00 0.00 1.72; H2 0.18 0.92 2.30; H3 -0.20 -0.82 2.42; O4 -1.78 0.27 1.23; Mo(s) 0.80 -1.28 0.05; Mo(s) -0.35 1.19 -0.10; Mo(s) -2.21 -1.30 -0.04; Mo(s) -3.04 1.37 -0.01; F(l) -1.56 -2.45 1.56; F(l) 1.91 2.52 1.61; F(l) -3.48 2.61 1.64"}}, "doubts": ["The barrier to getting through the layer from the gas has no estimate here, and may be what limits this step."], "run_times": ["a search for a fragment's layers with the learned potential PET-MAD (90 atoms): 5,253 s on 16 vCPUs (AMD EPYC).", "anneals by molecular dynamics, and relaxations with a learned potential, and not DFT (76 atoms): 202 s on one shared H100.", "relaxations with a learned potential, and not DFT (76 atoms): 2 s on one shared H100.", "rev-vdW-DF2 relaxation of a slab in our DFT code, 5 runs (76 atoms): 44 to 151 s each on 16 vCPUs (AMD EPYC, Intel Xeon).", "rev-vdW-DF2 single point on a slab in our DFT code, with a search for lower electronic states, 3 runs (76 to 80 atoms): 23 to 293 s each on 16 vCPUs (AMD EPYC).", "a search for a fragment's poses with the learned potential PET-MAD (68 atoms): 79 s on 16 vCPUs (AMD EPYC).", "a search for a step's saddles with the learned potential PET-MAD, 2 runs (68 to 80 atoms): 536 to 1,067 s each on 16 vCPUs (AMD EPYC).", "a search for a fragment's poses among spectators with the learned potential PET-MAD (80 atoms): 207 s on 16 vCPUs (Intel Xeon).", "rev-vdW-DF2 search for a saddle and its ends in our DFT code, with the learned potential PET-MAD choosing the steps (80 atoms): 1,492 s on 16 vCPUs (Intel Xeon).", "r²SCAN+rVV10 single point on a slab in our DFT code, with a search for lower electronic states, 2 runs (76 to 80 atoms): 183 to 515 s each on 16 vCPUs (Intel Xeon).", "optB88-vdW single point on a slab in our DFT code, with a search for lower electronic states, 2 runs (76 to 80 atoms): 45 to 74 s each on 16 vCPUs (AMD EPYC).", "RPBE single point on a slab in our DFT code, with a search for lower electronic states, 2 runs (76 to 80 atoms): 31 to 44 s each on 16 vCPUs (AMD EPYC).", "rev-vdW-DF2 force constants of an adsorbate by finite differences in our DFT code (80 atoms): 1,162 s on 16 vCPUs (Intel Xeon)."]}